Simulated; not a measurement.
{"series": "Core levels after adsorption of compounds of Ta on bare TiN(100)", "what_changes": "the ligands", "about": "These values are gathered from the members' own records, and the series may have further members that aren't given here. A pair of members is compared in the methods that have both. The methods disagree on it if two put it in opposite orders, each by more than any stated margin, and it's otherwise too close to tell if one is within that margin. Signs are counted likewise. A percentage is null where the mean size is within the margin. Agreement between methods doesn't show that they're right.", "quantities": [{"quantity": "Ta 4f7/2 binding energy from the Fermi level, in eV", "methods_and_checks": ["Plane-wave PAW DFT in VASP 6.6.1, as the difference of total energies with and without a core hole, corrected on a surface for the hole's periodic images. Each functional takes the same structure, which r²SCAN+rVV10 in our DFT code relaxed, mostly from a learned potential's proposal. Each element's binding energies are tied to one measured line, so the functionals' agreement on their size shows little, and it's their changes between members that test them. The runs have a frozen core, and on our test molecules r²SCAN's 2p shifts of Al, Si, P and S were on average 6 to 7% larger than all-electron PySCF's, by up to 0.6 eV, and some metals' were off by as large a share or more. A small shift whose initial- and final-state parts nearly cancel can be off by a larger one. A member with unlike atoms of an element gives the sort that its note names. Unless the quantity names an element, that atom can be of another element from one member to the next, as the one that binds comes first. Outside metals each face has its own zero, its vacuum level, so a change of binding energy between faces includes that of their potentials, and spectra wouldn't show it as it stands. Members can differ in their site and coverage, and their own records have the known errors."], "members": [{"member": "TaF5", "note": "4f7/2 of Ta in TaF5, bonded to 5 F, and to N of the surface; its sort is unchecked against measurements", "r²SCAN": 25.75, "RPBE": 25.46, "PBEsol": 25.37}, {"member": "TaCl5", "note": "4f7/2 of Ta in TaCl5, bonded to 5 Cl, and to N of the surface; its sort is unchecked against measurements", "r²SCAN": 24.24, "RPBE": 24.06, "PBEsol": 24.03}, {"member": "Ta(NMe2)5", "note": "4f7/2 of Ta in Ta(NMe2)5, bonded to 5 N, and to N of the surface; its sort is unchecked against measurements", "r²SCAN": 24.44, "RPBE": 24.21, "PBEsol": 24.14}], "agreement": {"margin": 0.1, "all methods": {"on_each_member's_sign": {"agree": 3, "disagree": 0}, "on_each_pair's_order": {"agree": 3, "disagree": 0}}, "RPBE against r²SCAN": {"on_each_member's_sign": {"agree": 3, "disagree": 0}, "on_each_pair's_order": {"agree": 3, "disagree": 0}, "mean_difference": -0.233, "mean_absolute_difference_as_percent_of_the_mean_size": 0.9, "mean_absolute_difference_in_changes_between_members_as_percent_of_their_mean_size": 7.3}, "PBEsol against r²SCAN": {"on_each_member's_sign": {"agree": 3, "disagree": 0}, "on_each_pair's_order": {"agree": 3, "disagree": 0}, "mean_difference": -0.297, "mean_absolute_difference_as_percent_of_the_mean_size": 1.2, "mean_absolute_difference_in_changes_between_members_as_percent_of_their_mean_size": 11.3}}}, {"quantity": "shift of the named atom's line from the free molecule's, in eV", "methods_and_checks": ["Plane-wave PAW DFT in VASP 6.6.1, as the difference of total energies with and without a core hole, corrected on a surface for the hole's periodic images. Each functional takes the same structure, which r²SCAN+rVV10 in our DFT code relaxed, mostly from a learned potential's proposal. Each element's binding energies are tied to one measured line, so the functionals' agreement on their size shows little, and it's their changes between members that test them. The runs have a frozen core, and on our test molecules r²SCAN's 2p shifts of Al, Si, P and S were on average 6 to 7% larger than all-electron PySCF's, by up to 0.6 eV, and some metals' were off by as large a share or more. A small shift whose initial- and final-state parts nearly cancel can be off by a larger one. A member with unlike atoms of an element gives the sort that its note names. Unless the quantity names an element, that atom can be of another element from one member to the next, as the one that binds comes first. Outside metals each face has its own zero, its vacuum level, so a change of binding energy between faces includes that of their potentials, and spectra wouldn't show it as it stands. Members can differ in their site and coverage, and their own records have the known errors."], "members": [{"member": "TaF5", "note": "4f7/2 of Ta in TaF5, bonded to 5 F, and to N of the surface; counted from free TaF5's Ta bonded to 5 F; its sort is unchecked against measurements", "r²SCAN": -7.52, "RPBE": -7.24, "PBEsol": -7.06}, {"member": "TaCl5", "note": "4f7/2 of Ta in TaCl5, bonded to 5 Cl, and to N of the surface; counted from free TaCl5's Ta bonded to 5 Cl; its sort is unchecked against measurements", "r²SCAN": -6.89, "RPBE": -6.61, "PBEsol": -6.32}, {"member": "Ta(NMe2)5", "note": "4f7/2 of Ta in Ta(NMe2)5, bonded to 5 N, and to N of the surface; counted from free Ta(NMe2)5's Ta bonded to 5 N; its sort is unchecked against measurements", "r²SCAN": -2.23, "RPBE": -2.17, "PBEsol": -1.85}], "agreement": {"margin": 0.1, "all methods": {"on_each_member's_sign": {"agree": 3, "disagree": 0}, "on_each_pair's_order": {"agree": 3, "disagree": 0}}, "RPBE against r²SCAN": {"on_each_member's_sign": {"agree": 3, "disagree": 0}, "on_each_pair's_order": {"agree": 3, "disagree": 0}, "mean_difference": 0.207, "mean_absolute_difference_as_percent_of_the_mean_size": 3.7, "mean_absolute_difference_in_changes_between_members_as_percent_of_their_mean_size": 4.2}, "PBEsol against r²SCAN": {"on_each_member's_sign": {"agree": 3, "disagree": 0}, "on_each_pair's_order": {"agree": 3, "disagree": 0}, "mean_difference": 0.47, "mean_absolute_difference_as_percent_of_the_mean_size": 8.5, "mean_absolute_difference_in_changes_between_members_as_percent_of_their_mean_size": 3.6}}}, {"quantity": "shift from the substrate's own line, of a surface atom that the species has changed, in eV", "methods_and_checks": ["Plane-wave PAW DFT in VASP 6.6.1, as the difference of total energies with and without a core hole, corrected on a surface for the hole's periodic images. Each functional takes the same structure, which r²SCAN+rVV10 in our DFT code relaxed, mostly from a learned potential's proposal. Each element's binding energies are tied to one measured line, so the functionals' agreement on their size shows little, and it's their changes between members that test them. The runs have a frozen core, and on our test molecules r²SCAN's 2p shifts of Al, Si, P and S were on average 6 to 7% larger than all-electron PySCF's, by up to 0.6 eV, and some metals' were off by as large a share or more. A small shift whose initial- and final-state parts nearly cancel can be off by a larger one. A member with unlike atoms of an element gives the sort that its note names. Unless the quantity names an element, that atom can be of another element from one member to the next, as the one that binds comes first. Outside metals each face has its own zero, its vacuum level, so a change of binding energy between faces includes that of their potentials, and spectra wouldn't show it as it stands. Members can differ in their site and coverage, and their own records have the known errors."], "members": [{"member": "TaF5", "note": "2p3/2 of surface Ti bonded to 5 N, and to F of the species; its sort is unchecked against measurements", "r²SCAN": 0.11, "RPBE": 0.09, "PBEsol": 0.09}, {"member": "TaCl5", "note": "2p3/2 of surface Ti bonded to 5 N, and to Cl of the species; its sort is unchecked against measurements", "r²SCAN": 0.2, "RPBE": 0.17, "PBEsol": 0.16}, {"member": "Ta(NMe2)5", "note": "2p3/2 of surface Ti bonded to 5 N, and to N of the species; its sort is unchecked against measurements", "r²SCAN": 0.19, "RPBE": 0.15, "PBEsol": 0.14}], "agreement": {"margin": 0.1, "all methods": {"on_each_member's_sign": {"agree": 2, "disagree": 0, "too_close_to_tell": 1}, "on_each_pair's_order": {"agree": 0, "disagree": 0, "too_close_to_tell": 3}}, "RPBE against r²SCAN": {"on_each_member's_sign": {"agree": 2, "disagree": 0, "too_close_to_tell": 1}, "on_each_pair's_order": {"agree": 0, "disagree": 0, "too_close_to_tell": 3}, "mean_difference": -0.03, "mean_absolute_difference_as_percent_of_the_mean_size": 18.0, "mean_absolute_difference_in_changes_between_members_as_percent_of_their_mean_size": null}, "PBEsol against r²SCAN": {"on_each_member's_sign": {"agree": 2, "disagree": 0, "too_close_to_tell": 1}, "on_each_pair's_order": {"agree": 0, "disagree": 0, "too_close_to_tell": 3}, "mean_difference": -0.0367, "mean_absolute_difference_as_percent_of_the_mean_size": 22.0, "mean_absolute_difference_in_changes_between_members_as_percent_of_their_mean_size": null}}}]}